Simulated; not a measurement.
{"formula": "MgRhGa", "space_group": "P-6m2", "property": "Bader charges", "method": {"name": "r²SCAN, with Bader's analysis of the density", "program": "our DFT code", "known_error": "In our tests on over 100 crystals, our DFT code's and VASP's mean charges of an element differed by 0.01 e in the median, and by about 0.3 e at most, in perchlorates, where our DFT code's match a calculation with all the electrons."}, "notes": ["A Bader charge is not an oxidation state: in a salt it's usually smaller, and in an alloy it also counts how the atoms share the space.", "Our own script averages the atoms' charges, and gives any maximum of the density on a bond between two like atoms of a non-metal or metalloid to those atoms.", "Electrons between the atoms, as in an electride, count as an atom's unless the density has a maximum there."], "structure": {"cell": {"a": 4.25, "c": 3.03}, "sites": [["Mg", "1a", 0, 0, 0], ["Rh", "1d", "1/3", "2/3", 0.5], ["Ga", "1f", "2/3", "1/3", 0.5]], "relaxed_in": "r²SCAN", "starting_structure": "a calculated one from the Alexandria database"}, "values": {"mean_charges_e": {"Mg": 1.61, "Rh": -1.46, "Ga": -0.15}, "mean_basin_volumes_Å3": {"Mg": 5.6, "Rh": 24.2, "Ga": 17.6}}, "ground_state": {"method": "r²SCAN", "program": "our DFT code", "energy_above_hull_meV_per_atom": 64, "magnetic_order": "none"}, "run_times": {"this_property": ["Our DFT code, r²SCAN single point with Bader charges (3 atoms, 5,632 k-points): 20 s on 4 vCPUs (AMD EPYC)."]}}